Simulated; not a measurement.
{"step": "Ti(CH3CH(CH3)O)* → Ti(CH3C(CH3)O)* + H*", "face": "C49-TiSi₂(021)", "about": "Part of a network of reactions for the thermal atomic layer deposition of TiSi2 on itself. The slab was cut from the crystal at rev-vdW-DF2's lattice (a = 3.537, b = 13.585, c = 3.572 Å), and is 8.6 Å thick, with its lowest 56% of atoms held and Si outermost. In rev-vdW-DF2 it had the lowest surface energy, by only 0.1%, of 34 endings of 9 low-index faces that aren't polar, each in its smallest cell, at chemical potentials midway between those of the film's equilibria with its two neighbouring solids. In rev-vdW-DF2's tests of this slab with Cl, CO and an adatom, a finer k-mesh than the energies' moved an energy of adsorption by up to 0.010 eV (0.7%), a wider cell (where the site was the same) by 0.01 eV (0.8%), and more held layers by 0.04 eV (3.3%), where the percentages are of those energies' mean size. By rev-vdW-DF2's static energies this ending would take up more Si even at the film's Si-poor limit, so a lone fragment here binds to a face that would probably be partly covered. The solid TiSi2 of a cycle's reactions is the usual form, against which this one's static energy is -0.015 eV an atom in rev-vdW-DF2. The film is taken to be this form of the crystal, though it may grow in another, or be amorphous.", "method": "Plane-wave PAW DFT in our DFT code. rev-vdW-DF2 made the structures and vibrations, from starts that learned potentials proposed, and r²SCAN+rVV10, optB88-vdW and RPBE are single points on those structures. optB88-vdW is close kin to rev-vdW-DF2, so their agreement shows little, and RPBE has no dispersion, so it binds large fragments too weakly. A star marks what is adsorbed. Each fragment is alone in its cell on a clean face, where a film that grows is crowded and rough. Energies are electronic, with no zero-point energy unless they say so. The slab is Ti30Si60, with its lowest 50 atoms held, in a cell of 1.36 nm² by 27.5 Å, with a dipole correction. Its k-mesh is 2×2 shifted for structures and 3×3 for energies, which are extrapolated from a Gaussian smearing of 0.2 eV. Each energy had a search for lower electronic states. rev-vdW-DF2's also tested for a magnet, and the other methods have spin only where it found one. Wavenumbers are with the slab held still, so by the reduced mass the stretch of a bond to one of its atoms is too low, by up to about half where that atom is much the lighter. Reactants and products are each at their lowest found, and apart, from runs that aren't among those timed here. Atoms count as bonded within 1.22 times the sum of their covalent radii plus 0.1 Å, and hollows of different stacking aren't told apart.", "search": "The learned potential PET-MAD began 18 scans and 40 guesses with the bonds half made, and refined the lowest, which it also tried at 24 other places. Another learned potential climbed from 32 copies of the lowest tops. DFT tried 5 of the lowest paths, and a lower one may exist. Moves between sites and conformers are taken to be faster than the step. One calculator jumped between all these structures, which is the likely cause of any warning on its trajectory's energy.", "known_errors": ["Against 15 barriers of small molecules on Ru, Rh, Ir and NiAl, derived from measurements (three are those of functionals that match molecular beams, one of them RPBE), the mean absolute error was 0.41 eV (46% of the mean size) in rev-vdW-DF2, 0.50 (55%) in r²SCAN+rVV10, 0.35 (39%) in optB88-vdW and 0.16 (18%) in RPBE. On average rev-vdW-DF2 put the 7 from the gas 0.56 eV (77%) too low, the 5 splittings on the surface 0.29 eV (31%) too low and the 3 recombinations 0.28 eV (22%) too high. In rev-vdW-DF2, 29 differences between them of over 0.2 eV (0.87 on average) were 58% off, and 86% had the right sign. So rev-vdW-DF2 missed our pass mark (0.2 eV and 25%, with differences under 50% off and 85% right in sign). RPBE met it. Trends between faces are barely tested. No measured case had a halogen, a precursor or a large ligand, or was on Mo or a silicide.", "In all 26 whole reactions that were checked against tabulated enthalpies (of metal halides, carbonyls and RuO₄), all four methods put the way from the gaseous precursor to the film too far uphill, by a mean 1.6 to 1.9 eV a molecule (47% to 57% of the mean size). Their spread doesn't show this error, and how it's shared among the steps is unknown.", "A random 162 steps were searched again on PET-MAD alone, about three times as hard and from another seed. In rev-vdW-DF2 its top was over 0.1 eV lower (about 14% of a typical barrier) in 24, and that much higher in 11. Only 10 of the lower ones were converged saddles that lead to the products, and those were at most 0.5 eV lower.", "As a test of the program alone, VASP made r²SCAN+rVV10 single points on the same structures for 1099 steps of smaller fragments without spin. Its barriers differed from our DFT code's by a mean 0.004 eV (0.6% of their mean size), and by at most 0.03."], "outcome": "The top is a saddle that was converged on DFT's forces, with a negative curvature along its mode. DFT relaxations from its two sides gave the structures before and after it. Those could stop at 0.05 eV/Å, so either may be a shelf and no true minimum.", "top_above_the_reactants_eV": {"rev-vdW-DF2": 0.94, "r²SCAN+rVV10": 0.97, "optB88-vdW": 0.99, "RPBE": 1.23, "range": "0.29 eV, 28% of their mean size (0.05 eV without RPBE)"}, "reaction_energy_eV": {"rev-vdW-DF2": 0.27, "r²SCAN+rVV10": 0.22, "optB88-vdW": 0.31, "RPBE": 0.6, "range": "0.38 eV, 109% of their mean size (0.09 eV without RPBE)", "signs": "agree"}, "rates": {"about": "By transition-state theory, at kT/h over the highest in free energy of the top and the two sides, with no tunnelling, diffusion or count of equivalent paths. Where two fragments meet, a constant is per site, and is to be multiplied by both coverages. The adsorbate's atoms vibrate harmonically on a rigid slab, with imaginary modes and those under 50 cm⁻¹ raised to that, which understates the entropy of what is loosely bound.", "°C": [200, 300, 400], "forward": {"rev-vdW-DF2_zero_point_change_to_the_top_eV": -0.19, "rev-vdW-DF2_prefactor_over_the_top_at_300_°C_per_s": "3.0e+12", "log10_rate_constant_per_s": {"rev-vdW-DF2": [4.4, 5.9, 6.9], "r²SCAN+rVV10": [4.1, 5.6, 6.7], "optB88-vdW": [3.8, 5.4, 6.5], "RPBE": [1.3, 3.3, 4.7], "range": [3.1, 2.6, 2.2], "range_without_RPBE": [0.6, 0.5, 0.4]}}, "backward": {"rev-vdW-DF2_zero_point_change_to_the_top_eV": -0.03, "rev-vdW-DF2_prefactor_over_the_top_at_300_°C_per_s": "3.9e+13", "log10_rate_constant_per_s": {"rev-vdW-DF2": [6.7, 8.0, 8.8], "r²SCAN+rVV10": [5.9, 7.3, 8.3], "optB88-vdW": [6.7, 7.9, 8.8], "RPBE": [7.1, 8.3, 9.1], "range": [1.2, 1.0, 0.8], "range_without_RPBE": [0.8, 0.7, 0.5]}}}, "in_rev-vdW-DF2": {"apart": {"Ti(CH3CH(CH3)O)*": "Ti to 4 Si and 2 Ti", "Ti(CH3C(CH3)O)*": "Ti to 4 Si and 2 Ti; C to 1 Si", "H*": "H to 1 Si"}, "along_the_path": {"before": {"eV_against_the_top_on_the_structures_mesh": -0.88, "parting_C6–H7_Å": 1.11, "bonded": "Ti to 4 Si and 2 Ti"}, "top": {"eV_against_the_top_on_the_structures_mesh": 0.0, "parting_C6–H7_Å": 2.03, "bonded": "Ti to 4 Si and 2 Ti; H to 1 Ti"}, "after": {"eV_against_the_top_on_the_structures_mesh": 0.0, "parting_C6–H7_Å": 2.17, "bonded": "Ti to 4 Si and 2 Ti; H to 1 Ti"}}, "at_the_top": {"bonds_to_the_slab_Å": {"Ti1–Si(s)": [2.48, 2.56, 2.67, 3.01], "Ti1–Ti(s)": [2.79, 2.97], "H7–Ti(s)": [1.9]}, "own_bonds_Å": {"Ti1–C6": 2.55, "C2–C6": 1.49, "Ti1–H7": 1.83, "C6–C8": 1.5, "Ti1–O12": 1.97, "C6–O12": 1.3}, "bader_charge_e": 0.68, "bader_charges_e": {"Ti1": 1.31, "C2": 0.01, "C6": 0.72, "C8": 0.01, "O12": -1.14}, "work_function_eV": {"clean": 4.95, "with_it": 4.19}, "d_band_centre_of_the_bonded_atoms_when_clean_eV": 1.01, "largest_move_of_a_slab_atom_Å": 0.24, "wavenumbers_cm-1": "34i 52 71 79 141 154 162 177 190 237 305 379 486 514 543 761 873 917 925 1020 1074 1231 1331 1343 1353 1360 1392 1401 1418 1449 2914 2920 2970 2981 3034 3047", "structure_Å": "Ti1 0.00 0.00 0.72; C2 2.36 0.80 3.18; H3 2.52 0.76 4.27; H4 3.35 0.69 2.70; H5 1.93 1.78 2.93; C6 1.44 -0.31 2.80; H7 1.82 -0.20 0.81; C8 1.92 -1.71 3.00; H9 1.18 -2.44 2.64; H10 2.88 -1.88 2.48; H11 2.09 -1.88 4.08; O12 0.17 -0.07 2.68; Si(s) -0.42 -0.28 -1.91; Ti(s) -0.59 2.28 -1.09; Ti(s) 2.14 -0.10 -1.06; Si(s) -2.34 0.34 -0.26; Si(s) 0.37 -2.22 -0.31; Si(s) 1.78 2.32 0.01"}}, "run_times": ["a search for a fragment's poses with the learned potential PET-MAD (102 atoms): 713 s on 16 vCPUs (AMD EPYC).", "a search for a step's saddles with the learned potential PET-MAD (102 atoms): 1,883 s on 16 vCPUs (AMD EPYC).", "rev-vdW-DF2 search for a saddle and its ends in our DFT code, with the learned potential PET-MAD choosing the steps, 2 runs (102 atoms): 700 to 10,113 s each on 16 vCPUs (AMD EPYC).", "rev-vdW-DF2 relaxation of a slab in our DFT code (90 atoms): 52 s on 16 vCPUs (Intel Xeon).", "rev-vdW-DF2 single point on a slab in our DFT code, with a search for lower electronic states, 3 runs (90 to 102 atoms): 22 to 354 s each on 16 vCPUs (AMD EPYC).", "r²SCAN+rVV10 single point on a slab in our DFT code, with a search for lower electronic states, 2 runs (90 to 102 atoms): 124 to 244 s each on 16 vCPUs (AMD EPYC, Intel Xeon).", "optB88-vdW single point on a slab in our DFT code, with a search for lower electronic states, 2 runs (90 to 102 atoms): 68 to 171 s each on 16 vCPUs (Intel Xeon).", "RPBE single point on a slab in our DFT code, with a search for lower electronic states, 2 runs (90 to 102 atoms): 38 to 48 s each on 16 vCPUs (AMD EPYC).", "searches for saddles and their ends with a learned potential, and not DFT (102 atoms): 33 s on one shared H100.", "rev-vdW-DF2 force constants of an adsorbate by finite differences in our DFT code, 2 runs (102 atoms): 802 to 1,224 s each on 16 vCPUs (AMD EPYC, Intel Xeon)."]}